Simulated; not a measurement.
{"formula": "Pb2ZrTiO6", "space_group": "Pm", "property": "effective masses", "method": {"name": "r²SCAN without spin–orbit coupling or phonons, as the bare bands' conductivity masses, averaged over each edge's carriers at 300 K", "program": "The DFT code and BoltzTraP2 26.3.1", "known_error": "Without spin–orbit coupling, masses in compounds of Tl, Pb, Bi, Po or At can be far off, and in our tests on two lead chalcogenides were about four times the measured ones or more."}, "notes": ["A carrier's mass is the harmonic mean over directions.", "The distance to the next band is the least at one k-point, among the states within 0.1 eV of the edge.", "Spin–orbit coupling on its heavy atoms can change the masses markedly.", "Values are capped at 50 mₑ. A heavier mass is only rough, and the interpolation's noise can make it far too light.", "Coordinates of k are in the reciprocal axes of the conventional cell.", "The remaining notes are on the crystal's structure and ground state.", "The gap in r²SCAN is typically 20 to 30% too narrow, by our tests.", "With spin–orbit coupling a gap in r²SCAN is usually too narrow, so it needn't be nearer the real one than the gap without."], "caution": "The crystal's structure or ground state is in some doubt; see the notes after the results.", "structure": {"cell": {"a": 8.503, "b": 7.999, "c": 8.078, "beta": 90.84}, "sites": [["Pb", "2c", 0, 0.2415, 0], ["Pb", "2c", -0.0015, 0.25, 0.4959], ["Pb", "2c", 0.5007, 0.2615, 0.4996], ["Pb", "2c", 0.4985, 0.2661, -0.0042], ["Zr", "1a", 0.2813, 0, 0.2325], ["Zr", "1a", 0.2825, 0, 0.7335], ["Zr", "1a", 0.7782, 0, 0.7344], ["Zr", "1b", 0.7793, 0.5, 0.2343], ["Ti", "1a", 0.7735, 0, 0.2361], ["Ti", "1b", 0.2739, 0.5, 0.2429], ["Ti", "1b", 0.2676, 0.5, 0.74], ["Ti", "1b", 0.7783, 0.5, 0.7367], ["O", "1a", 0.0519, 0, 0.2161], ["O", "1a", 0.0479, 0, 0.7321], ["O", "1a", 0.3282, 0, 0.9813], ["O", "1a", 0.3175, 0, 0.4806], ["O", "1a", 0.5477, 0, 0.7182], ["O", "1a", 0.5648, 0, 0.2332], ["O", "1a", 0.8192, 0, 0.4724], ["O", "1a", 0.8107, 0, 0.9886], ["O", "1b", 0.0629, 0.5, 0.2282], ["O", "1b", 0.0627, 0.5, 0.7277], ["O", "1b", 0.3138, 0.5, 0.9741], ["O", "1b", 0.3119, 0.5, 0.4768], ["O", "1b", 0.549, 0.5, 0.2232], ["O", "1b", 0.5694, 0.5, 0.7229], ["O", "1b", 0.8205, 0.5, 0.4879], ["O", "1b", 0.8152, 0.5, 0.9735], ["O", "2c", 0.3165, 0.2621, 0.7241], ["O", "2c", 0.3152, 0.2611, 0.2226], ["O", "2c", 0.8173, 0.2426, 0.2282], ["O", "2c", 0.817, 0.2589, 0.7246]], "relaxed_in": "r²SCAN", "starting_structure": "a calculated one from the Open Quantum Materials Database"}, "values": {"electron_mass_mₑ": 1.1, "electron_masses_by_direction_mₑ": {"along c": 0.75, "along b": 0.76, "along a": "over 50"}, "electron_density_of_states_mass_mₑ": 2.3, "effective_density_of_conduction_states_at_300_K_per_cm3": 8.5e+19, "conduction_bottom_at": "zone-boundary point k = (0.5, 0, 0)", "distance_to_the_next_conduction_band_eV": 0.09, "hole_mass_mₑ": 0.62, "hole_masses_by_direction_mₑ": {"along b": 0.4, "along c": 0.68, "normal to the bc plane": 1.1}, "hole_density_of_states_mass_mₑ": 0.71, "effective_density_of_valence_states_at_300_K_per_cm3": 1.5e+19, "valence_top_at": "Γ", "distance_to_the_next_valence_band_eV": 0.0}, "ground_state": {"method": "r²SCAN", "program": "dft", "energy_above_hull_meV_per_atom": 30, "magnetic_order": "none"}, "notes_on_the_results": {"notes": ["The conduction band comes within 0.02 eV of its bottom at Γ too.", "Electrons, whose edge lies at the zone-boundary point k = (0.5, 0, 0): 0.75 mₑ along c, 0.76 along b and 900 along a, with a harmonic mean of 1.13. Their band comes within 0.02 eV of that edge at Γ, where the gap counts as direct. Their density-of-states mass, with all bands and valleys, is 2.26 mₑ. At the edge's own wavevector, the next band lies 0.12 eV higher. Among the states within 0.1 eV of the edge, that vertical distance falls to about 0.09 eV.", "The remaining notes are on the crystal's structure and ground state.", "The crystal's relaxation moved far from the starting structure.", "Another structure of this formula, one from the Materials Project in space group P4mm, lies 8 meV per atom below the crystal.", "The ground state's band edges weren't searched for again with spin–orbit coupling, so its gap with that may be too wide."]}, "run_times": {"this_property": ["r²SCAN single point with band energies, 6 runs (40 atoms, 3×3×3 k-mesh): from 29 s (bands at 33 k-points) to 3.0 min (bands at 320 k-points) on 16 vCPUs (AMD EPYC), summing to 12 min.", "BoltzTraP2, band interpolation and Boltzmann transport (40 atoms, 8 bands, 618 irreducible k-points): 17 s on 4 vCPUs (AMD EPYC).", "Together these used 3.1 vCPU-hours."]}}